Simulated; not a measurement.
{"formula": "GaAl7N8", "space_group": "Cm", "property": "point defect", "of": {"defect": "Mg on Ga's site"}, "method": {"name": "HSE06 supercell at one k-point, with the atoms relaxed from where r²SCAN left them after a search in PBEsol, and corrected for its size, with r²SCAN's changes of energy in a larger supercell of 128 atoms", "program": "VASP 6.6.1, with our DFT code for the band gap and the permittivities, and pydefect 0.10.1 for the correction", "known_error": "Only two deep acceptors' levels were checked, which were 0.06 and 0.13 eV deeper than measured; it binds localised holes less deeply than our study in r²SCAN, by up to 2 eV in the widest gaps; those tests had no larger supercell and no relaxation in the hybrid."}, "notes": ["Charges from +1 to −1 were calculated, in a supercell of 64 atoms whose images lie 9.6 Å apart. There, at one mean-value k-point, away from Γ, VASP relaxed 14 defect structures with PBEsol, and then, with r²SCAN, the best at each charge that the defect held. A relaxation stops, often at its first step in the second functional, once it is predicted to gain under 4 meV more in the first or 8 meV in the second, and that gain is counted. One that runs out of steps may have up to 50 meV left. The size correction (after Kumagai and Oba) uses a static permittivity of 7.9 to 9.2 by axis.", "Only the nearest neighbours are listed, so longer bonds may be left out.", "The remaining notes are on the crystal's structure and ground state.", "The gap in r²SCAN is typically 20 to 30% too narrow, by our tests."], "caution": "Some of these results are doubtful; see the notes after them.", "structure": {"cell": {"a": 10.018, "b": 6.231, "c": 7.364, "beta": 132.88}, "sites": [["Ga", "2a", 0, 0, 0], ["Al", "2a", 0.0854, 0, 0.6667], ["Al", "2a", 0.5012, 0, 0.0005], ["Al", "2a", 0.5827, 0, 0.666], ["Al", "4b", 0.2511, 0.2502, 0.5007], ["Al", "4b", 0.3348, 0.2494, 0.1681], ["N", "2a", 0.3109, 0, 0.0007], ["N", "2a", 0.3929, 0, 0.6667], ["N", "2a", 0.8053, 0, 1], ["N", "2a", 0.8928, 0, 0.6602], ["N", "4b", 0.0613, 0.2506, 0.5007], ["N", "4b", 0.1471, 0.2547, 0.1709]], "relaxed_in": "r²SCAN", "starting_structure": "an ordered model of a disordered alloy, made by putting other elements into a structure from the Materials Project or the Crystallography Open Database and relaxing it with the learned potential PET-OMat"}, "values": {"host_band_gap_eV": 5.23, "stable_charges": [0, -1], "further_charges_may_be_stable": true, "transition_levels": [{"charges": "0/-1", "above_valence_band_eV": 0.67, "below_conduction_band_eV": 4.56}], "capture_of_a_carrier": {"charge_before": 0, "captures": "electron", "zero_phonon_line_eV": 4.56, "relaxation_energy_eV": 0.68, "mean_phonon_energy_meV": 75, "huang_rhys_factor": 9.0, "classical_barrier_to_nonradiative_capture_eV": 5.57, "emission_peak_if_radiative_eV": 3.89, "emission_width_at_300_K_eV": 0.56}}, "ground_state": {"method": "r²SCAN", "program": "our DFT code", "energy_above_hull_meV_per_atom": 3, "magnetic_order": "none"}, "notes_on_the_results": {"notes": ["VASP then relaxed the perfect cell and two of the defect's structures in HSE06, on the same lattice. The perfect cell's atoms moved by up to 0.01 Å, which gained 0.01 eV, and the defect's structures were given the same moves beforehand. The valence-band top is the perfect cell's highest level, moved by r²SCAN's step from its k-point to the true top, and the gap of 5.2 eV is HSE06's by our DFT code.", "With r²SCAN, VASP also relaxed the states that are stable or nearly so in a larger supercell, of 128 atoms whose images lie 11.8 Å apart, and corrected them likewise. That changed their energies by +0.02 eV at 0 and +0.01 eV at −1. HSE06 wasn't run in that cell, and its energies at those charges are given the same changes.", "As the Fermi level rises through the gap, the defect's charge goes from 0 to −1. (0/−1) lies 0.67 eV above the valence-band top and 4.56 eV below the conduction-band bottom. No positive state was found to be stable in the gap (but no starting structure put a second hole into the first one's distortion).", "Counting from the valence-band top, the study from r²SCAN's energies, in the same gap, has (0/−1) at 1.03 eV. That study's energy at a charge of 0 isn't plain r²SCAN's, whose self-interaction tends to spread a carrier. The trapped hole's energy is taken from its orbital, as calculated in the same structure without that carrier.", "At a charge of −1, it has 4 N at 2.02 to 2.05 Å, where Ga had 4 N at 1.93 Å. At a charge of 0, with one unpaired electron and 57% of the atoms' spin on one N, it has 4 N at 1.99 to 2.21 Å, where Ga had 4 N at 1.93 Å.", "The defect's own relaxation in HSE06 gained 0.01 eV at 0 and 0.01 eV at −1. With self-interaction taken out, the study in r²SCAN traps a hole 1.03 eV from the valence-band top, at a charge of 0. Methods can differ by half an eV or more on such a carrier, even on one structure.", "At a charge of 0 the defect can capture an electron from the conduction-band bottom, which frees 4.56 eV. The atoms then move, by 1.0 amu^½ Å in mass-weighted distance, and give 0.68 eV to phonons, so the emission peaks at 3.89 eV. Of that relaxation, 0.21 eV is the correction for the cell's size, mostly for the ions' polarisation beyond it. The motion and its forces are only those within the cell. By the forces that set off that motion, the phonons' mean energy is 75 meV, and so the Huang–Rhys factor is 9.0. That makes the band 0.53 eV wide at half its height in the cold, and 0.56 eV at 300 K. The two states' parabolas cross 5.6 eV up, which is the classical barrier to capture without light. Any error in HSE06's gap passes into these energies. Stiff modes rule the phonons' mean energy, so the Huang–Rhys factor is a lower bound. In our one test, HSE06 put the emission of C in GaN 0.6 eV too low.", "HSE06 often makes so wide a gap too narrow, by a few tenths of an eV or, in the widest, by over 2 eV, so levels may lie further from one edge or both than is given, and one just inside the true gap may be missed."]}, "run_times": {"this_property": ["Our DFT code, r²SCAN single point (16 atoms, 63 k-points): 11 s on 4 vCPUs (Intel Xeon Platinum 8259CL).", "Our DFT code, HSE06 single point (16 atoms, 32 k-points): 27 s on 16 vCPUs (Intel Xeon).", "Our DFT code, r²SCAN single point with band energies (16 atoms, 108 k-points, bands at 4 k-points): 22 s on 4 vCPUs (Intel Xeon Platinum 8259CL).", "Our DFT code, r²SCAN DFPT Γ-point phonons, permittivity and Born charges with their ground state (16 atoms, 63 k-points, 63-point k-mesh for the density and further k-points of its own for the field's response): 81 s on 4 vCPUs (Intel Xeon 6975P-C).", "pydefect, finite-size charge corrections, 21 runs: 1 to 3 s each on 4 vCPUs (AMD EPYC), summing to 40 s.", "Its runs, timed or not, include those on the perfect crystal, and the semilocal search for the defect's structures."]}}